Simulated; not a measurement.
{"step": "SiH4* + Br* → SiH3* + HBr*", "covered_by": "Br*, 10 in the cell, or 7.4 a nm²", "face": "Mo₃Si(110)", "about": "Part of a network of reactions for the thermal atomic layer deposition of Mo3Si on itself. The slab was cut from the crystal at rev-vdW-DF2's lattice (a = 4.891 Å), and is 6.7 Å thick, with its lowest 44% of atoms held and Si outermost. In rev-vdW-DF2 it had the lowest surface energy of 15 endings of 5 low-index faces that aren't polar, each in its smallest cell, at chemical potentials midway between those of the film's equilibria with its two neighbouring solids. In rev-vdW-DF2's tests of this slab with Cl, CO and an adatom, a finer k-mesh than the energies' moved an energy of adsorption by up to 0.008 eV (0.5%), a wider cell (where the site was the same) by 0.005 eV (0.3%), and more held layers by 0.05 eV (3.1%), where the percentages are of those energies' mean size.", "method": "Plane-wave PAW DFT in our DFT code. rev-vdW-DF2 made the structures and vibrations, from starts that learned potentials proposed, and r²SCAN+rVV10, optB88-vdW and RPBE are single points on those structures. optB88-vdW is close kin to rev-vdW-DF2, so their agreement shows little. RPBE has no dispersion, so it binds large fragments too weakly, to the slab and to each other. A star marks what is adsorbed. Energies are electronic, with no zero-point energy unless they say so. PET-MAD ran with D3 dispersion. The slab is Mo48Si24, with its lowest 32 atoms held, in a cell of 1.35 nm² by 25 Å, with a dipole correction. Its k-mesh is 2×2 shifted for structures and 3×3 shifted for energies, which are extrapolated from a Gaussian smearing of 0.2 eV. Each energy had a search for lower electronic states. rev-vdW-DF2's also tested for a magnet, and the other methods have spin only where it found one. In a bond or a structure the slab's atoms are marked (s) and the layer's (l), and z is from the slab's highest atom under the layer alone. Atoms count as bonded within 1.22 times the sum of their covalent radii plus 0.1 Å, and hollows of different stacking aren't told apart. Wavenumbers are with the slab held still, so by the reduced mass the stretch of a bond to one of its atoms is too low, by up to about half where that atom is much the lighter. The layer is held still too, so the stretch of a heavy atom's bond to one of its light atoms can be several times too low. The layer's copies are spectators, and whatever the equation names is added to them. Every structure has that same count, which stay whole on the slab but are arranged anew, and its energy is taken against the layer alone, as its own search arranged it, which needn't be the lowest way. What is added can squeeze the spectators into the rest of a small cell, which can cost more than on a wide face at this coverage. Only a metal atom that is added, bare or in a complex, may bond to spectators, and not if one of its ligands is their like. Any other bond to one counts as another species, and so as another step. Whether such a layer would form, or last at a process's temperature, isn't tested here. Each reactant and product is at its lowest found, in a cell of its own with the whole layer. But SiH4* was sought by landing the free molecule, so a lower form may lie behind a barrier. A path may pass through such a form, and the values still count from the given one.", "the_layer_alone_in_rev-vdW-DF2": {"copies_by_their_bonds": {"Br to 1 Mo and 1 Si": 6, "Br to 1 Mo": 2, "Br to 1 Si": 2}}, "search": "The learned potential PET-MAD began 36 scans and 80 guesses with the bonds half made, tried tops in 64 further arrangements of the spectators, and refined the lowest. DFT tried 1 of its lowest paths, and a lower one may exist. Moves between sites, of the spectators too, are taken to be faster than the step.", "known_errors": ["Against 15 barriers of small molecules on Ru, Rh, Ir and NiAl, derived from measurements (three are those of functionals that match molecular beams, one of them RPBE), the mean absolute error was 0.41 eV (46% of the mean size) in rev-vdW-DF2, 0.50 (55%) in r²SCAN+rVV10, 0.35 (39%) in optB88-vdW and 0.16 (18%) in RPBE. On average rev-vdW-DF2 put the 7 from the gas 0.56 eV (77%) too low, the 5 splittings on the surface 0.29 eV (31%) too low and the 3 recombinations 0.28 eV (22%) too high. In rev-vdW-DF2, 29 differences between them of over 0.2 eV (0.87 on average) were 58% off, and 86% had the right sign. So rev-vdW-DF2 missed our pass mark (0.2 eV and 25%, with differences under 50% off and 85% right in sign). RPBE met it. Trends between faces are barely tested. No measured case had a halogen, a precursor or a large ligand, or was on Mo or a silicide.", "That check is of clean faces. Among spectators only two values were checked, water's binding among O on Ru and CO's barrier to burning among O on Rh (with 0.44 of a layer, against the measured 0.5), and the mean absolute error was 0.18 eV (20% of the mean size) in rev-vdW-DF2, 0.33 (37%) in r²SCAN+rVV10, 0.18 (21%) in optB88-vdW and 0.27 (30%) in RPBE. These are too few for a pass.", "A lower arrangement may exist. A fragment that is no step's reactant has seldom had such a start.", "Of 161 random states and tops on covered faces, a search twice as long from another seed found one lower by over 0.1 eV for 29 (18%), by 1.12 eV at most, and only a higher one for 25. It found one for 1 of the 2 that had none.", "In 14 random cases with no spin in the narrower cells, VASP's r²SCAN+rVV10 gave the saddles' heights over their two ends within 0.008 eV of this program's on average (1.0% of their mean size), and 0.04 eV at worst."], "outcome": "On the lowest proposed path DFT couldn't converge this step's saddle, so the barrier is only an estimate, which may be too high or too low. The top is no stationary point: DFT relaxed it with its reacting coordinates held where PET-MAD's path was highest, and with springs on any other bond within the adsorbate that was about to part. ", "top_above_the_reactants_eV": {"clean": {"rev-vdW-DF2": 1.42, "r²SCAN+rVV10": 1.56, "optB88-vdW": 1.4, "RPBE": 1.3}}, "top_above_the_products_eV": {"clean": {"rev-vdW-DF2": 0.31, "r²SCAN+rVV10": 0.46, "optB88-vdW": 0.21, "RPBE": 0.2}}, "reaction_energy_eV": {"covered": {"rev-vdW-DF2": 0.42, "r²SCAN+rVV10": 0.42, "optB88-vdW": 0.53, "RPBE": 0.6, "range": "0.18 eV, 37% of their mean size (0.11 eV without RPBE)", "signs": "agree"}, "clean": {"rev-vdW-DF2": 1.11, "r²SCAN+rVV10": 1.09, "optB88-vdW": 1.19, "RPBE": 1.1}}, "in_rev-vdW-DF2": {"apart": {"SiH4*": "it lies clear of the slab", "Br*": "Br to 1 Si", "HBr*": "it lies clear of the slab", "SiH3*": "Si to 1 Mo and 1 Si; H to 1 Mo"}, "at_the_top": {"bonds_to_the_slab_Å": {"Si1–Mo(s)": [2.63], "H2–Mo(s)": [1.77], "Br6–Si(s)": [2.62], "Br6–Mo(s)": [2.69, 2.76, 2.88]}, "own_bonds_Å": {"Si1–H2": 1.67, "Si1–H3": 1.49, "Si1–H4": 1.49, "H5–Br6": 1.83}, "bader_charge_e": -0.41, "bader_charges_e": {"Si1": 1.84, "H2": -0.53, "H3": -0.63, "H4": -0.64, "H5": -0.12, "Br6": -0.35}, "work_function_eV": {"the_layer_alone": 5.41, "with_it": 5.16}, "wavenumbers_cm-1": "990i 72 95 112 145 196 211 388 424 543 594 715 813 903 1170 1640 2138 2181", "to_the_nearest_spectators_Å": ["Br6–Br(l) 3.19", "Br6–Br(l) 3.28", "Si1–Br(l) 3.29"], "structure_Å": "Si1 0.00 0.00 2.09; H2 -0.08 1.29 1.03; H3 -1.06 0.53 3.00; H4 1.29 -0.06 2.82; H5 -0.44 -1.98 1.85; Br6 0.31 -3.31 0.84; Mo(s) -0.06 0.41 -0.51; Mo(s) -0.55 -2.37 -1.61; Mo(s) 1.51 -3.76 -1.75; Mo(s) -0.94 -5.08 -0.76; Si(s) 1.73 -1.32 -0.12; Br(l) 3.20 -2.27 1.71; Br(l) -2.58 -3.14 2.37; Br(l) 1.53 2.90 2.34"}}, "notes": ["SiH4* is bound differently on the clean face (Si to 2 Mo and 2 Si; H to 1 Mo (×2)), so the two faces' values are of unlike states.", "HBr* is bound differently on the clean face (Br to 1 Mo), so the two faces' values are of unlike states."], "doubts": ["Some of these results are doubtful; see the notes after them."], "notes_on_the_results": {"doubts": ["In rev-vdW-DF2 1 of 5 starts of HBr* on the clean face didn't stay as they were. The lowest of those became Br* + H*, 0.69 eV below the given state, which may be short-lived.", "In rev-vdW-DF2 1 of 5 starts of SiH3* didn't stay as they were. The lowest of those bonded to a spectator, or changed or pushed off one, 0.59 eV below the given state, which may be short-lived."]}, "run_times": ["a search for a fragment's layers with the learned potential PET-MAD (92 atoms): 2,892 s on 16 vCPUs (AMD EPYC).", "anneals by molecular dynamics, and relaxations with a learned potential, and not DFT (82 atoms): 86 s on one shared H100.", "relaxations with a learned potential, and not DFT (82 atoms): 2 s on one shared H100.", "rev-vdW-DF2 relaxation of a slab in our DFT code, 5 runs (82 atoms): 65 to 110 s each on 16 vCPUs (AMD EPYC).", "rev-vdW-DF2 single point on a slab in our DFT code, with a search for lower electronic states, 4 runs (82 to 88 atoms): 21 to 417 s each on 16 vCPUs (AMD EPYC, Intel Xeon).", "a search for a fragment's poses with the learned potential PET-MAD (77 atoms): 244 s on 16 vCPUs (AMD EPYC).", "a search for a step's saddles with the learned potential PET-MAD, 2 runs (78 to 88 atoms): 3,533 to 4,717 s each on 16 vCPUs (AMD EPYC, Intel Xeon).", "a search for a fragment's poses among spectators with the learned potential PET-MAD (87 atoms): 521 s on 16 vCPUs (AMD EPYC).", "rev-vdW-DF2 search for a saddle and its ends in our DFT code, with the learned potential PET-MAD choosing the steps (88 atoms): 3,983 s on 16 vCPUs (AMD EPYC).", "r²SCAN+rVV10 single point on a slab in our DFT code, with a search for lower electronic states, 2 runs (82 to 88 atoms): 125 to 456 s each on 16 vCPUs (AMD EPYC, Intel Xeon).", "optB88-vdW single point on a slab in our DFT code, with a search for lower electronic states, 2 runs (82 to 88 atoms): 44 to 49 s each on 16 vCPUs (AMD EPYC).", "RPBE single point on a slab in our DFT code, with a search for lower electronic states, 2 runs (82 to 88 atoms): 46 to 86 s each on 16 vCPUs (AMD EPYC, Intel Xeon).", "rev-vdW-DF2 force constants of an adsorbate by finite differences in our DFT code (88 atoms): 493 s on 16 vCPUs (AMD EPYC)."]}